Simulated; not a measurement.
{"formula": "KGaGeSe3", "space_group": "Cmcm", "property": "relaxed structure and formation energy", "method": {"name": "r²SCAN+rVV10", "program": "dft"}, "notes": ["A learned potential took the relaxation's first steps, and DFT finished it. No distortion of lower symmetry was looked for, except any that an order of spins or orbitals brings, so the crystal may be unstable against one.", "The hull is built from a list of measured and predicted phases of these elements, in the same method. Most of those were relaxed by a learned potential and then loosely by DFT, which in a few left the potential's cell as it was.", "A label such as Se1 counts that element's sites, in the structure's order.", "The formation energy is relative to bcc K, α-Ga, diamond Ge and trigonal Se.", "Our list of phases has no other structure of this formula, so none was compared."], "caution": "Some of these results are doubtful; see the notes after them.", "structure": {"cell": {"a": 4.027, "b": 14.556, "c": 10.687}, "sites": [["K", "4c", 0, 0.259, 0.25], ["Ga", "4c", 0, 0.5452, 0.25], ["Ge", "4a", 0, 0, 0], ["Se", "4c", 0, 0.9415, 0.25], ["Se", "8f", 0, 0.3705, 0.5615]], "relaxed_in": "r²SCAN+rVV10", "before_relaxation": {"source": "a calculated one from the Open Quantum Materials Database", "space_group": "Cmcm", "cell": {"a": 4.089, "b": 15.079, "c": 10.879}, "sites": [["K", "4c", 0, 0.2534, 0.25], ["Ga", "4c", 0, 0.5415, 0.25], ["Ge", "4a", 0, 0, 0], ["Se", "4c", 0, 0.9405, 0.25], ["Se", "8f", 0, 0.3751, 0.5636]]}}, "values": {"formation_energy_eV_per_atom": -0.754, "energy_above_hull_meV_per_atom": 86, "cohesive_energy_eV_per_atom": 3.44, "band_gap_eV": 0.57, "gap_is_direct": false, "least_direct_gap_eV": 0.97, "density_g_per_cm3": 4.44, "volume_Å3_per_atom": 26.1, "magnetic_order": "none", "dimensions_of_bonding": 3, "is_polar": false, "nearest_neighbours_Å": {"Ga–Se": 2.36, "Ge–Se": 2.8, "K–Se": 3.33}, "neighbours": {"K": "8 Se (2 at 3.33, 4 at 3.42 and 2 at 3.70 Å) and 2 Ga at 3.71 Å", "Ga": "4 Se (2 at 2.36 and 2 at 2.52 Å) [GaSe₄ tetrahedron, angles 106 to 117°]", "Ge": "6 Se (2 at 2.80 and 4 at 2.84 Å) [GeSe₆ octahedron]", "Se1": "2 Ga at 2.52 Å (106° apart), 2 Ge at 2.80 Å and 2 K at 3.33 Å", "Se2": "1 Ga at 2.36 Å, 2 Ge at 2.84 Å and 3 K (2 at 3.42 and 1 at 3.70 Å)"}, "shortest_distances_of_other_pairs_Å": {"Ga–Ge": 3.41}, "lowest_mixture_of_other_formulas": [{"formula": "KGaSe2", "space_group": "C2/c", "share_of_atoms": 0.5, "formation_energy_eV_per_atom": -1.13, "structure_is_from": "Alexandria"}, {"formula": "KGaGe2Se6", "space_group": "P1", "share_of_atoms": 0.417, "formation_energy_eV_per_atom": -0.66, "structure_is_from": "our own calculations"}, {"formula": "Ge", "share_of_atoms": 0.083}], "energy_above_that_mixture_meV_per_atom": 86}, "notes_on_the_results": {"notes": ["With a gap as narrow as this crystal's, r²SCAN+rVV10 can put the wrong valley lowest, as it does in Ge.", "Through its 4 Se, Ga shares edges with 4 Ge, and corners with 2 Ga (Ga–Se–Ga 106°). Through its 6 Se, Ge shares edges with 4 Ga and 2 Ge, and corners with 2 Ge (Ge–Se–Ge 145°). That count leaves out K.", "No moments survive from a start with parallel spins.", "The band gap is indirect, from a point near k = (0.22, 0, 0) to the zone-boundary point k = (0, 1, 0). The least direct gap lies at a point near k = (0.19, 0, 0). Here k is in the reciprocal axes of the conventional cell.", "At its size, the gap in r²SCAN+rVV10 is typically 20 to 40% too narrow, by our tests, and can be under half the real one."], "on_the_method": {"known_error": "On compounds with a large volume per atom in our tests, it missed measured formation enthalpies by 0.06 eV per atom and volumes by 1.7% on average. Its competing phases and elements may have used any of our builds. Put on one zero, their energies agreed within 0.13 meV per atom in nine of ten, but about one magnetic run in fifty ended in another state."}}, "run_times": {"relaxation_and_ground_state": ["The learned potential PET-MAD, first guess at the structure, which DFT may not use (12 atoms): 14 s on 4 vCPUs (AMD EPYC).", "r²SCAN+rVV10 single point, 2 runs (12 atoms): 23 s (144 k-points) and 28 s (48 k-points, spin-polarised) on 4 vCPUs (Intel Xeon).", "r²SCAN+rVV10 relaxation (12 atoms, 81 k-points, 8 steps): 31 s on 16 vCPUs (Intel Xeon).", "r²SCAN+rVV10 single point with band energies, 2 runs (12 atoms, 96 k-points): 12 s (bands at 100 k-points) and 12 s (bands at 21 k-points) on 16 vCPUs (Intel Xeon).", "r²SCAN+rVV10 single point with band energies (12 atoms, 96 k-points, bands at 7 k-points): 24 s on 4 vCPUs (Intel Xeon).", "Together these used 21 vCPU-minutes."]}}